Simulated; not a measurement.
{"formula": "HfCo4B", "space_group": "P6/mmm", "property": "magnetic ground state among collinear orders", "method": {"name": "r²SCAN", "program": "dft", "known_error": "On metals of V to Ni other than oxides and halides in our tests, it told rightly whether a magnet has a net moment or is an antiferromagnet in 82 of 96, made strong magnets' net moments 14% too large on average, and gave moments to 13 of 22 that have no magnetic order. Its competing phases and elements may have used any of our builds. Put on one zero, their energies agreed within 0.13 meV per atom in nine of ten, but about one magnetic run in fifty ended in another state."}, "notes": ["The moments are spins alone, and a site's is that within a sphere whose radius is about 0.4 of its atom's shortest bond.", "A label such as Hf1 counts that element's sites, in the structure's order.", "The values with spin–orbit coupling rest on a further run, with no atom moved and the spins started along c. All the others leave it out.", "r²SCAN puts the magnetic metals Cr, Fe and Co too low in energy beside many of their compounds, so one that has been made can seem unstable, most of all where that element is among its competing phases.", "Plain r²SCAN's moments in the antiferromagnetic metals that we tested were about right where the measured ones are large, but 1 to 2 μB too high where those are about 2 μB or less. Plain r²SCAN also gives moments, small or large, to many metals that have no magnetic order."], "caution": "Some of these results are doubtful; see the notes after them.", "structure": {"cell": {"a": 4.819, "c": 6.796}, "sites": [["Hf", "1a", 0, 0, 0], ["Hf", "1b", 0, 0, 0.5], ["Co", "2c", "1/3", "2/3", 0], ["Co", "6i", 0.5, 0, 0.2844], ["B", "2d", "1/3", "2/3", 0.5]], "relaxed_in": "r²SCAN", "starting_structure": "a calculated one from the Alexandria database"}, "values": {"magnetic_order": "antiferromagnetic", "kind_of_order_is_decided_in_this_method": true, "net_moment_μB_per_formula_unit": 0.0, "site_moments_μB": {"Hf1": [0.3, -0.3], "Hf2": [0.21, -0.21, 0.0], "Co1": [1.8, -1.8], "Co2": [1.3, -1.3, 0.92, -0.92], "B": [0.04, -0.04, 0.0]}, "with_spin_orbit": {"sizes_of_spin_moments_μB": {"Hf": {"from": 0.0, "to": 0.29}, "Co": {"from": 0.92, "to": 1.8}}}, "without_it_on_the_same_k_points": {"sizes_of_spin_moments_μB": {"Hf": {"from": 0.0, "to": 0.3}, "Co": {"from": 0.92, "to": 1.81}}}, "list_of_orders": [{"order": "the ground state's order (spins opposed in none of the Co1–Co2 pairs at 2.38 Å and half of the Co2–Co2 pairs at 2.89 Å)", "energy_meV_per_magnetic_atom": -6.1}, {"order": "parallel spins with another filling of the orbitals", "energy_meV_per_magnetic_atom": -5.4}, {"order": "parallel spins", "energy_meV_per_magnetic_atom": -4.3}]}, "ground_state": {"method": "r²SCAN", "program": "dft", "energy_above_hull_meV_per_atom": 127}, "notes_on_the_results": {"notes": ["By their coarse meshes of k-points, the list's energies can be several meV off.", "Spins are parallel out to 2.78 Å, and opposed in half of the Co2–Co2 pairs at 2.93 Å and in half at 3.79 Å.", "This is the lowest state found from 27 collinear starts. The list's distances and energies, per Co, are from rougher runs with fewer k-points, on the structure relaxed from parallel spins. With the two compared states relaxed and with the full k-points, this state lies 8.5 meV per Co below the state that is the list's zero. The list leaves out further states, from −3.8 up.", "In its magnetic order, a distortion shifts atoms by up to 0.06 Å, which is averaged out in the structure that is given."]}}